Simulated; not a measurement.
{"formula": "MnCoPt2", "space_group": "P4/mmm", "property": "Bader charges", "method": {"name": "r²SCAN, with Bader's analysis of the density", "program": "our DFT code", "known_error": "In our tests on over 100 crystals, our DFT code's and VASP's mean charges of an element differed by 0.01 e in the median, and by about 0.3 e at most, in perchlorates, where our DFT code's match a calculation with all the electrons."}, "notes": ["A Bader charge is not an oxidation state: in a salt it's usually smaller, and in an alloy it also counts how the atoms share the space.", "Our own script averages the atoms' charges, and gives any maximum of the density on a bond between two like atoms of a non-metal or metalloid to those atoms.", "Electrons between the atoms, as in an electride, count as an atom's unless the density has a maximum there.", "The values leave out spin–orbit coupling.", "The remaining notes are on the crystal's structure and ground state.", "r²SCAN puts the magnetic metals Cr, Fe and Co too low in energy beside many of their compounds, so one that has been made can seem unstable, most of all where that element is among its competing phases.", "r²SCAN can give a metal moments that are too large, or that the real one lacks, and can choose the wrong order."], "caution": "The crystal's structure or ground state is in some doubt; see the notes after the results.", "structure": {"cell": {"a": 3.923, "c": 3.662}, "sites": [["Mn", "1a", 0, 0, 0], ["Co", "1c", 0.5, 0.5, 0], ["Pt", "2e", 0, 0.5, 0.5]], "relaxed_in": "r²SCAN", "starting_structure": "a calculated one from the Alexandria database"}, "values": {"mean_charges_e": {"Mn": 1.01, "Co": 0.53, "Pt": -0.77}, "mean_basin_volumes_Å3": {"Mn": 9.7, "Co": 10.6, "Pt": 18.1}}, "ground_state": {"method": "r²SCAN", "program": "our DFT code", "energy_above_hull_meV_per_atom": 36, "magnetic_order": "antiferromagnetic"}, "notes_on_the_results": {"notes": ["The remaining notes are on the crystal's structure and ground state.", "In its magnetic order, a distortion strains the crystal by up to 0.4%, which is averaged out in the structure that is given."]}, "run_times": {"this_property": ["Our DFT code, r²SCAN single point with Bader charges (8 atoms, 784 k-points, spin-polarised): 44 s on 16 vCPUs (AMD EPYC)."]}}